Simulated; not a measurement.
{"formula": "MgNi2O4", "space_group": "I4_1/a", "property": "orbital make-up of the electronic states", "method": {"name": "r²SCAN+U (U = 2.4 eV on Ni), with Löwdin's projections of the states", "program": "our DFT code", "known_error": "In our tests on eleven compounds of Cr to Ni, VASP's U, which acts on other orbitals than our DFT code's, gave the d states 1 to 9 points more of the valence edge, in one made the lowest empty state another band's, and moved the d states' centre up by up to 0.4 eV and the anion's p down by up to 0.6 in the five where those were compared, while another choice of orbitals often changes a share by 10 to 60% of itself."}, "notes": ["Our DFT code projects the states on free atoms' orbitals, made orthogonal by Löwdin's method, and our own script averages over energy, so counts and shares are approximate.", "A shell's centre is the mean energy of the middle 80% of its filled states, over all its element's atoms, and its marks are the means around their 10% and 90% points. Its count includes its share of the bonds, so a formally empty shell has one too.", "What a shell has below the lowest energy that is counted, as in the 2s bands of N, O and F, is left out, so its count can be short.", "Energies are from the valence-band top, and states are counted down to −12 eV. A shell may have gaps between its marks, so its centre is a mean and needn't be a level. Weight in a distant band can pull a mark far out, and the centre too.", "The U lowers the filled states of the shell that it acts on and raises the empty ones, so these figures depend on its size.", "The shares of the highest filled and the lowest empty state are means over any states that are degenerate with them. Those within 0.3 eV can differ, since a flatter band nearby can outweigh that state.", "The rest of the states lies in shells that aren't named, such as most elements' outer s, or in no orbital, as between the atoms. Most metals' empty p shells aren't projected on, so their neighbours' counts and shares take in part of that weight.", "The remaining notes are on the crystal's structure and ground state.", "In our tests on oxides, the gap in r²SCAN with a U missed measured ones by 0.5 eV on average, and was about as often too wide as too narrow.", "r²SCAN+U can choose the wrong magnetic order, or give one to a crystal that really has none."], "caution": "The crystal's structure or ground state is in some doubt; see the notes after the results.", "values": {"filled_shells": {"Ni 3d": {"electrons_per_atom": 8.0, "centre_eV": -3.79, "lower_mark_eV": -6.1, "upper_mark_eV": -1.8}, "O 2p": {"electrons_per_atom": 5.1, "centre_eV": -3.72, "lower_mark_eV": -6.2, "upper_mark_eV": -1.4}}, "shares_within_0.3_eV_of_the_valence_band_top_percent": {"O 2p": 72, "Ni 3d": 26, "the rest": 2}, "shares_within_0.3_eV_of_the_conduction_band_bottom_percent": {"O 2p": 50, "Ni 3d": 44, "the rest": 6}, "shares_of_the_highest_filled_state_percent": {"O 2p": 75, "Ni 3d": 24, "the rest": 1}, "shares_of_the_lowest_empty_state_percent": {"O 2p": 47, "Ni 3d": 44, "the rest": 9}, "other_spins_edge_below_the_valence_band_top_eV": 1.15, "other_spins_edge_above_the_conduction_band_bottom_eV": 1.42, "top_and_bottom_have_opposite_spins": false}, "structure": {"origin_choice": 2, "cell": {"a": 5.872, "c": 8.059}, "sites": [["Mg", "4a", 0, 0.25, 0.125], ["Ni", "8d", 0, 0, 0.5], ["O", "16f", 0.0266, 0.0213, 0.7339]], "relaxed_in": "r²SCAN+U (U = 2.4 eV on Ni)", "starting_structure": "a calculated one from the Materials Project"}, "ground_state": {"method": "r²SCAN+U", "program": "our DFT code", "energy_above_hull_meV_per_atom": 33, "magnetic_order": "ferromagnetic"}, "notes_on_the_results": {"notes": ["The remaining notes are on the crystal's structure and ground state.", "Another structure of this formula, one from our own calculations in space group Imma, lies 30 meV per atom below the crystal.", "The electrons with a U may settle in several states, and this is the lowest that a search found in this cell."]}, "run_times": {"this_property": ["Our DFT code, r²SCAN+U single point with density of states (14 atoms, 7×7×7 k-mesh, 14×14×14 k-mesh for the density of states, spin-polarised): 33 s on 16 vCPUs (AMD EPYC)."]}}